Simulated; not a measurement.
{"material": "amorphous Hf₀.₇Ta₀.₃O₂.₁₅ on Si₃Ge", "family": "amorphous insulators on silicon, germanium and other cubic channels", "design": {"channel": "Si3Ge", "host": "Hf", "guest": "Ta", "share": 0.3, "nitrogen": 0}, "what": "one periodic stack of amorphous Hf₀.₇Ta₀.₃O₂.₁₅ and Si₃Ge(001), with two interfaces", "formula": "Hf24Ta10Ge24O89Si64", "method": "A stack is periodic, with two abrupt interfaces on Si₃Ge(001), and has no native oxide, interlayer, hydrogen or fixed charge. The insulator has just enough extra anions to take the electrons of the faces' cut bonds. The channel is an unstrained, ordered cell of eight atoms, and not a random alloy. The insulator was melted and quenched between the faces by the learned potential PET-MAD, with every mass set to 25 u, under restraints that keep the channel whole, its back bonds free of anions, the anions apart and the film unpolarised. Then r²SCAN relaxed it for up to about eight steps at one k-point, with the channel's inner planes held, and lined up the two sides by the potentials at their atoms. The insulator's edges are medians over 6 cells of the glass alone, which PET-MAD quenched and r²SCAN relaxed. They are from PBE0 with 1/ε∞ of exact exchange, in one snapshot of PET-MAD's zero-point and 300 K vibrations. The channel's edges are HSE06's at r²SCAN's lattice, with the valence edge raised as spin–orbit coupling raises r²SCAN's. The code is our DFT code, but for the channel's lattice and spin–orbit shift and the glass's ε∞, which are VASP's.", "check_against_measurements": {"summary": "This method failed its check, against internal photoemission from one group on 12 channels and photoemission from seven groups on silicon. Between channels, a change in the insulator's conduction edge over the channel's valence edge was 0.68 eV off (root mean square), where 0.5 was allowed and predicting no change gives 0.70. A change of insulator was 0.69 eV off for electrons, against 0.64, and 0.87 for holes, against 0.92. Without silica, both were about twice as far off as predicting no change. Against internal photoemission, the conduction edges of insulators other than silica lay 0.5 eV too low on silicon, on average, and 0.5 eV too high on germanium. Barriers for holes were 0.7 eV too high on average, and Al₂O₃'s and HfO₂'s on silicon 0.9 to 2.3 eV too high. Nine of the alloy channels weren't compared, SiGe among them. The channel's gap, which the barrier for electrons subtracts, is unchecked, as are the density, the permittivity and the bonds.", "properties": {}}, "caveats": ["The potential feels no long-range field, and it sets where the ions near the interface end up, and so the interface's dipole. Melting eight pairs again in r²SCAN moved their mean barriers by up to 0.7 eV, and the standard errors leave that out.", "A stack has a gap if r²SCAN gives it over 0.3 eV at its one k-point. The others are averaged in, and the mean is unsound if they are the majority.", "By our own rule, a cell is partly crystallised if its cations' strongest Bragg peak is over half a perfect crystal's. Glassy ones have 0.15 to 0.4 of it, and some lie between.", "The hybrid's gaps of these glasses can miss those of real films by about 2 eV either way. Silica's is 9.9 eV against a measured 8.9 (Afanas'ev and Stesmans, 2000)."], "against_photoemission": "This very pair wasn't compared. In the check's HfO₂ on Si, the insulator's conduction edge over the channel's valence edge is 0.65 eV below the median of 3 series of measurements (whose values span 0.1 eV), and the barrier for holes is 1.12 eV above the median of 6 series of measurements (whose values span 0.6 eV). In the check's Hf₀.₇Si₀.₃O₂ on Si, the insulator's conduction edge over the channel's valence edge is 0.37 eV below the median of 2 series of measurements (whose values span 0.5 eV), and the barrier for holes is 1.20 eV above the median of 2 series of measurements (whose values span 0.6 eV). In the check's Hf₀.₉Si₀.₁O₂ on Si, the insulator's conduction edge over the channel's valence edge is 0.25 eV below one group's measured value, and the barrier for holes is 0.63 eV above one group's measured value. This design may miss by another amount.", "this_stack": {"electron_barrier_ev": 1.151, "hole_barrier_ev": 3.703, "r2scan_gap_at_one_k_point_ev": 1.21}, "mean_of_all_stacks": {"electron_barrier_ev": 1.363, "hole_barrier_ev": 3.481, "percent_with_a_gap": 90.0}, "partly_crystallised": false, "strongest_bragg_peak_of_the_cations": 0.363, "mean_atom_of_the_channel_faces": {"bonds_to_insulator_anions": 2.062, "bonds_to_insulator_cations": 0.062, "bonds_along_the_face": 0.0, "share_with_under_four_bonds": 0.0}, "largest_force_left_ev_angstrom": 0.061, "quench_ps": 13.8, "structure_from_learned_potential": {"lattice_angstrom": [[10.99, 0.0, 0.0], [0.0, 10.99, 0.0], [0.0, 0.0, 29.548]], "sites_fractional": [["Si", 0.018, 0.0341, 0.4645], ["Si", 0.2393, 0.2228, 0.4677], ["Si", 0.0218, 0.5184, 0.4691], ["Si", 0.2251, 0.7278, 0.4733], ["Si", 0.5154, 0.0306, 0.4662], ["Si", 0.7247, 0.2352, 0.4657], ["Si", 0.5174, 0.5462, 0.4664], ["Si", 0.7298, 0.7425, 0.4648], ["Ge", 0.1298, 0.3743, 0.4236], ["Si", 0.3756, 0.1275, 0.4174], ["Ge", 0.1219, 0.8752, 0.4246], ["Si", 0.3722, 0.64, 0.4201], ["Ge", 0.6146, 0.3827, 0.4232], ["Si", 0.8759, 0.1381, 0.4194], ["Ge", 0.6154, 0.878, 0.4202], ["Si", 0.8778, 0.6291, 0.4229], ["Si", 0.003, 0.2556, 0.3729], ["Ge", 0.2502, 0.9964, 0.3731], ["Si", 0.0002, 0.7507, 0.3742], ["Ge", 0.2531, 0.5023, 0.374], ["Si", 0.4991, 0.2541, 0.3725], ["Ge", 0.7519, 0.0024, 0.3735], ["Si", 0.4971, 0.7538, 0.3716], ["Ge", 0.7514, 0.501, 0.3746], ["Si", 0.1236, 0.1264, 0.3254], ["Si", 0.3764, 0.3736, 0.3254], ["Si", 0.1236, 0.6264, 0.3254], ["Si", 0.3764, 0.8736, 0.3254], ["Si", 0.6236, 0.1264, 0.3254], ["Si", 0.8764, 0.3736, 0.3254], ["Si", 0.6236, 0.6264, 0.3254], ["Si", 0.8764, 0.8736, 0.3254], ["Si", 0.9986, 0.0014, 0.28], ["Si", 0.2514, 0.2486, 0.28], ["Si", 0.9986, 0.5014, 0.28], ["Si", 0.2514, 0.7486, 0.28], ["Si", 0.4986, 0.0014, 0.28], ["Si", 0.7514, 0.2486, 0.28], ["Si", 0.4986, 0.5014, 0.28], ["Si", 0.7514, 0.7486, 0.28], ["Ge", 0.1236, 0.3736, 0.2335], ["Si", 0.3764, 0.1264, 0.2335], ["Ge", 0.1236, 0.8736, 0.2335], ["Si", 0.3764, 0.6264, 0.2335], ["Ge", 0.6236, 0.3736, 0.2335], ["Si", 0.8764, 0.1264, 0.2335], ["Ge", 0.6236, 0.8736, 0.2335], ["Si", 0.8764, 0.6264, 0.2335], ["Si", 0.9986, 0.2486, 0.186], ["Ge", 0.2514, 0.0014, 0.186], ["Si", 0.9986, 0.7486, 0.186], ["Ge", 0.2514, 0.5014, 0.186], ["Si", 0.4986, 0.2486, 0.186], ["Ge", 0.7514, 0.0014, 0.186], ["Si", 0.4986, 0.7486, 0.186], ["Ge", 0.7514, 0.5014, 0.186], ["Si", 0.1236, 0.1264, 0.1395], ["Si", 0.3764, 0.3736, 0.1395], ["Si", 0.1236, 0.6264, 0.1395], ["Si", 0.3764, 0.8736, 0.1395], ["Si", 0.6236, 0.1264, 0.1395], ["Si", 0.8764, 0.3736, 0.1395], ["Si", 0.6236, 0.6264, 0.1395], ["Si", 0.8764, 0.8736, 0.1395], ["Si", 0.0042, 0.9979, 0.0927], ["Si", 0.2516, 0.2423, 0.0951], ["Si", 0.001, 0.5015, 0.0928], ["Si", 0.2478, 0.7535, 0.0922], ["Si", 0.4963, 0.008, 0.0927], ["Si", 0.7518, 0.2431, 0.0941], ["Si", 0.5024, 0.5027, 0.0945], ["Si", 0.7536, 0.7453, 0.0931], ["Ge", 0.1192, 0.3564, 0.0497], ["Si", 0.37, 0.1307, 0.0436], ["Ge", 0.1126, 0.865, 0.0408], ["Si", 0.3852, 0.6347, 0.0487], ["Ge", 0.6222, 0.3676, 0.0496], ["Si", 0.8808, 0.1233, 0.0472], ["Ge", 0.6259, 0.8779, 0.0498], ["Si", 0.8893, 0.6347, 0.0447], ["Si", 0.9831, 0.2544, 0.997], ["Ge", 0.2656, 0.9842, 0.9896], ["Si", 0.9718, 0.7625, 0.9799], ["Ge", 0.2694, 0.4794, 0.0126], ["Si", 0.4701, 0.2825, 0.0007], ["Ge", 0.7714, 0.9799, 0.9997], ["Si", 0.4858, 0.7823, 0.0018], ["Ge", 0.78, 0.471, 0.0065], ["Hf", 0.6399, 0.1628, 0.9104], ["Hf", 0.2641, 0.1196, 0.7726], ["O", 0.7225, 0.8542, 0.8761], ["O", 0.5207, 0.239, 0.5902], ["O", 0.2268, 0.1073, 0.8423], ["O", 0.6671, 0.9953, 0.7937], ["O", 0.6724, 0.2452, 0.7978], ["O", 0.3072, 0.2228, 0.625], ["O", 0.258, 0.0324, 0.9275], ["O", 0.9341, 0.9269, 0.6536], ["Hf", 0.8412, 0.2847, 0.8344], ["Ta", 0.5999, 0.7452, 0.8972], ["O", 0.2353, 0.8682, 0.8485], ["O", 0.9397, 0.9158, 0.789], ["O", 0.9635, 0.4269, 0.8072], ["O", 0.2686, 0.542, 0.6947], ["O", 0.1633, 0.2771, 0.7818], ["O", 0.1405, 0.7784, 0.7682], ["O", 0.202, 0.9472, 0.6507], ["Ta", 0.8586, 0.9061, 0.5559], ["O", 0.6908, 0.2262, 0.6521], ["Hf", 0.894, 0.5801, 0.8471], ["O", 0.1037, 0.788, 0.9493], ["O", 0.239, 0.348, 0.8964], ["O", 0.1041, 0.7017, 0.6505], ["O", 0.8319, 0.0671, 0.7079], ["Ta", 0.6614, 0.4662, 0.8968], ["O", 0.7535, 0.4304, 0.7335], ["O", 0.6858, 0.4989, 0.9577], ["Ta", 0.085, 0.8409, 0.8248], ["Hf", 0.1316, 0.3868, 0.8378], ["O", 0.7746, 0.8206, 0.5095], ["O", 0.9799, 0.4582, 0.5184], ["O", 0.4512, 0.5327, 0.757], ["O", 0.2404, 0.0192, 0.5646], ["O", 0.8868, 0.361, 0.9835], ["Hf", 0.1839, 0.1371, 0.666], ["O", 0.7451, 0.2776, 0.5175], ["O", 0.5178, 0.3623, 0.8889], ["Ta", 0.3666, 0.4545, 0.8847], ["O", 0.0181, 0.249, 0.8616], ["O", 0.5193, 0.1067, 0.8618], ["O", 0.1676, 0.5416, 0.9723], ["O", 0.8971, 0.2286, 0.7724], ["O", 0.7094, 0.04, 0.9497], ["O", 0.7969, 0.6627, 0.6687], ["O", 0.4652, 0.0218, 0.5177], ["Hf", 0.8074, 0.9616, 0.8355], ["O", 0.3112, 0.2439, 0.5153], ["O", 0.6555, 0.692, 0.7459], ["O", 0.3248, 0.4393, 0.8248], ["Hf", 0.3211, 0.4089, 0.7503], ["O", 0.4707, 0.03, 0.6286], ["O", 0.4172, 0.348, 0.6881], ["O", 0.9148, 0.2776, 0.6889], ["O", 0.7911, 0.1193, 0.8628], ["O", 0.52, 0.5859, 0.8853], ["Hf", 0.0198, 0.3513, 0.7388], ["Hf", 0.4951, 0.1927, 0.6623], ["O", 0.4033, 0.0109, 0.7963], ["O", 0.5832, 0.1504, 0.7245], ["Hf", 0.6919, 0.2952, 0.581], ["O", 0.0404, 0.1769, 0.9553], ["O", 0.1741, 0.3092, 0.6978], ["O", 0.8766, 0.6653, 0.7914], ["Hf", 0.1912, 0.8652, 0.5863], ["O", 0.345, 0.7919, 0.612], ["O", 0.9134, 0.5863, 0.6023], ["Ta", 0.9707, 0.4386, 0.582], ["O", 0.8787, 0.2993, 0.5977], ["O", 0.6337, 0.1191, 0.4692], ["O", 0.9843, 0.5225, 0.713], ["O", 0.9437, 0.6414, 0.9475], ["O", 0.5291, 0.2092, 0.9596], ["O", 0.7438, 0.6307, 0.8861], ["Hf", 0.8159, 0.5996, 0.7331], ["Hf", 0.3661, 0.9903, 0.867], ["O", 0.1231, 0.6215, 0.483], ["Ta", 0.5128, 0.6514, 0.7186], ["Hf", 0.4042, 0.6535, 0.5636], ["Hf", 0.6883, 0.6306, 0.6117], ["O", 0.1149, 0.0602, 0.7304], ["O", 0.5667, 0.7092, 0.574], ["Hf", 0.381, 0.1325, 0.5615], ["O", 0.5759, 0.7423, 0.9595], ["O", 0.1197, 0.4201, 0.6073], ["Hf", 0.1231, 0.6406, 0.7207], ["O", 0.3858, 0.8738, 0.9803], ["O", 0.2674, 0.7602, 0.527], ["O", 0.5615, 0.6039, 0.6615], ["O", 0.1254, 0.1301, 0.4779], ["O", 0.6892, 0.4682, 0.5848], ["O", 0.3824, 0.3929, 0.9793], ["O", 0.8729, 0.8703, 0.9745], ["Ta", 0.1149, 0.6282, 0.9226], ["O", 0.4391, 0.5382, 0.5124], ["O", 0.8001, 0.0479, 0.5844], ["Ta", 0.5519, 0.1222, 0.789], ["Hf", 0.3755, 0.9135, 0.6647], ["O", 0.6356, 0.6333, 0.4786], ["Hf", 0.0984, 0.1103, 0.8951], ["Ta", 0.9396, 0.7515, 0.6431], ["O", 0.0312, 0.7164, 0.8611], ["Hf", 0.2825, 0.415, 0.6442], ["O", 0.9575, 0.9863, 0.5115], ["O", 0.9586, 0.763, 0.7119], ["O", 0.1619, 0.5016, 0.7692], ["O", 0.7925, 0.7889, 0.5991], ["O", 0.4214, 0.7954, 0.7132], ["O", 0.0443, 0.1333, 0.6272], ["Hf", 0.7541, 0.2493, 0.7267], ["O", 0.7473, 0.3098, 0.9031], ["O", 0.3474, 0.0814, 0.7032], ["O", 0.3654, 0.5172, 0.6018], ["O", 0.0403, 0.5018, 0.8829], ["Hf", 0.9656, 0.9521, 0.7225], ["O", 0.009, 0.829, 0.5789], ["O", 0.0057, 0.9738, 0.8663], ["O", 0.4009, 0.2414, 0.775], ["Hf", 0.8736, 0.1297, 0.6424], ["O", 0.2761, 0.6026, 0.8962], ["O", 0.4742, 0.8439, 0.8776], ["O", 0.7559, 0.4517, 0.84]]}, "structure_after_r2scan": {"lattice_angstrom": [[10.99, 0.0, 0.0], [0.0, 10.99, 0.0], [0.0, 0.0, 29.548]], "sites_fractional": [["Si", 0.0177, 0.0307, 0.4637], ["Si", 0.2375, 0.2194, 0.4661], ["Si", 0.0201, 0.5158, 0.4668], ["Si", 0.2246, 0.7228, 0.4704], ["Si", 0.5145, 0.0276, 0.4639], ["Si", 0.7228, 0.2311, 0.4643], ["Si", 0.5173, 0.5419, 0.4643], ["Si", 0.7285, 0.7371, 0.4624], ["Ge", 0.1289, 0.3717, 0.423], ["Si", 0.3752, 0.1265, 0.4166], ["Ge", 0.1212, 0.8728, 0.4239], ["Si", 0.3733, 0.6372, 0.4189], ["Ge", 0.6143, 0.3792, 0.4224], ["Si", 0.8755, 0.1356, 0.4194], ["Ge", 0.6152, 0.8753, 0.4192], ["Si", 0.8773, 0.6266, 0.4217], ["Si", 0.0018, 0.2532, 0.3723], ["Ge", 0.2496, 0.9957, 0.3724], ["Si", 0.9994, 0.7492, 0.3733], ["Ge", 0.2521, 0.5011, 0.3731], ["Si", 0.4983, 0.2528, 0.3716], ["Ge", 0.7517, 0.0019, 0.3729], ["Si", 0.4965, 0.7524, 0.3705], ["Ge", 0.7504, 0.4998, 0.3736], ["Si", 0.1236, 0.1264, 0.3254], ["Si", 0.3764, 0.3736, 0.3254], ["Si", 0.1236, 0.6264, 0.3254], ["Si", 0.3764, 0.8736, 0.3254], ["Si", 0.6236, 0.1264, 0.3254], ["Si", 0.8764, 0.3736, 0.3254], ["Si", 0.6236, 0.6264, 0.3254], ["Si", 0.8764, 0.8736, 0.3254], ["Si", 0.9986, 0.0014, 0.28], ["Si", 0.2514, 0.2486, 0.28], ["Si", 0.9986, 0.5014, 0.28], ["Si", 0.2514, 0.7486, 0.28], ["Si", 0.4986, 0.0014, 0.28], ["Si", 0.7514, 0.2486, 0.28], ["Si", 0.4986, 0.5014, 0.28], ["Si", 0.7514, 0.7486, 0.28], ["Ge", 0.1236, 0.3736, 0.2335], ["Si", 0.3764, 0.1264, 0.2335], ["Ge", 0.1236, 0.8736, 0.2335], ["Si", 0.3764, 0.6264, 0.2335], ["Ge", 0.6236, 0.3736, 0.2335], ["Si", 0.8764, 0.1264, 0.2335], ["Ge", 0.6236, 0.8736, 0.2335], ["Si", 0.8764, 0.6264, 0.2335], ["Si", 0.9986, 0.2486, 0.186], ["Ge", 0.2514, 0.0014, 0.186], ["Si", 0.9986, 0.7486, 0.186], ["Ge", 0.2514, 0.5014, 0.186], ["Si", 0.4986, 0.2486, 0.186], ["Ge", 0.7514, 0.0014, 0.186], ["Si", 0.4986, 0.7486, 0.186], ["Ge", 0.7514, 0.5014, 0.186], ["Si", 0.1236, 0.1264, 0.1395], ["Si", 0.3764, 0.3736, 0.1395], ["Si", 0.1236, 0.6264, 0.1395], ["Si", 0.3764, 0.8736, 0.1395], ["Si", 0.6236, 0.1264, 0.1395], ["Si", 0.8764, 0.3736, 0.1395], ["Si", 0.6236, 0.6264, 0.1395], ["Si", 0.8764, 0.8736, 0.1395], ["Si", 0.0059, 0.9963, 0.0923], ["Si", 0.2508, 0.2422, 0.0946], ["Si", 0.0004, 0.5003, 0.0926], ["Si", 0.2492, 0.7528, 0.0918], ["Si", 0.499, 0.005, 0.0927], ["Si", 0.7521, 0.2423, 0.0941], ["Si", 0.504, 0.5013, 0.0943], ["Si", 0.7549, 0.7429, 0.0934], ["Ge", 0.1181, 0.3566, 0.0484], ["Si", 0.3726, 0.1283, 0.0442], ["Ge", 0.1142, 0.863, 0.0393], ["Si", 0.3857, 0.6328, 0.0482], ["Ge", 0.6226, 0.3652, 0.049], ["Si", 0.8807, 0.1211, 0.0471], ["Ge", 0.6291, 0.8751, 0.0493], ["Si", 0.887, 0.6313, 0.0435], ["Si", 0.9814, 0.2516, 0.9967], ["Ge", 0.2693, 0.9821, 0.9911], ["Si", 0.9766, 0.7579, 0.9817], ["Ge", 0.271, 0.4772, 0.0126], ["Si", 0.4721, 0.2767, 0.0012], ["Ge", 0.7761, 0.9749, 0.9995], ["Si", 0.4871, 0.7803, 0.0022], ["Ge", 0.7792, 0.4675, 0.0057], ["Hf", 0.6382, 0.1523, 0.9101], ["Hf", 0.258, 0.1105, 0.7726], ["O", 0.717, 0.8484, 0.8741], ["O", 0.5157, 0.228, 0.5887], ["O", 0.2232, 0.1049, 0.8427], ["O", 0.6672, 0.989, 0.792], ["O", 0.6658, 0.238, 0.7966], ["O", 0.3005, 0.2108, 0.6224], ["O", 0.2554, 0.026, 0.9273], ["O", 0.9272, 0.9205, 0.6518], ["Hf", 0.8356, 0.277, 0.8335], ["Ta", 0.595, 0.74, 0.8967], ["O", 0.2308, 0.8681, 0.844], ["O", 0.9376, 0.9077, 0.7868], ["O", 0.9595, 0.4187, 0.8062], ["O", 0.2619, 0.5301, 0.6907], ["O", 0.1534, 0.265, 0.7806], ["O", 0.1361, 0.7593, 0.7672], ["O", 0.1966, 0.9376, 0.6473], ["Ta", 0.8552, 0.9008, 0.5538], ["O", 0.6853, 0.2168, 0.6509], ["Hf", 0.8903, 0.5729, 0.8463], ["O", 0.1067, 0.7814, 0.9482], ["O", 0.2364, 0.3482, 0.8948], ["O", 0.0965, 0.689, 0.6476], ["O", 0.827, 0.0605, 0.7064], ["Ta", 0.656, 0.4594, 0.8952], ["O", 0.7443, 0.424, 0.7311], ["O", 0.6834, 0.4888, 0.9558], ["Ta", 0.0812, 0.8307, 0.8221], ["Hf", 0.1249, 0.3749, 0.8375], ["O", 0.7735, 0.8152, 0.5073], ["O", 0.9768, 0.4553, 0.5161], ["O", 0.4454, 0.5192, 0.7531], ["O", 0.2367, 0.01, 0.5617], ["O", 0.8853, 0.3576, 0.9819], ["Hf", 0.1797, 0.1259, 0.6643], ["O", 0.743, 0.2768, 0.5159], ["O", 0.5097, 0.3615, 0.8864], ["Ta", 0.3607, 0.4551, 0.8796], ["O", 0.0128, 0.2381, 0.8607], ["O", 0.516, 0.099, 0.861], ["O", 0.179, 0.5361, 0.9681], ["O", 0.8892, 0.2236, 0.7708], ["O", 0.71, 0.0313, 0.9489], ["O", 0.7918, 0.6592, 0.6675], ["O", 0.4606, 0.0143, 0.515], ["Hf", 0.8073, 0.9533, 0.8348], ["O", 0.3084, 0.2397, 0.5143], ["O", 0.6475, 0.6834, 0.7442], ["O", 0.3151, 0.4307, 0.8203], ["Hf", 0.3145, 0.3968, 0.7466], ["O", 0.4669, 0.0179, 0.6267], ["O", 0.4119, 0.3361, 0.6845], ["O", 0.9079, 0.2708, 0.6875], ["O", 0.788, 0.1107, 0.8613], ["O", 0.5158, 0.5837, 0.8829], ["Hf", 0.0145, 0.3431, 0.7373], ["Hf", 0.4903, 0.1804, 0.6604], ["O", 0.3996, 0.0045, 0.7957], ["O", 0.578, 0.1402, 0.7232], ["Hf", 0.6867, 0.2851, 0.5791], ["O", 0.036, 0.1724, 0.9543], ["O", 0.1692, 0.2976, 0.6961], ["O", 0.8714, 0.6558, 0.7899], ["Hf", 0.1883, 0.8557, 0.5825], ["O", 0.3399, 0.7816, 0.6096], ["O", 0.903, 0.5766, 0.6008], ["Ta", 0.9635, 0.4308, 0.5793], ["O", 0.8728, 0.2915, 0.5961], ["O", 0.6336, 0.1141, 0.4706], ["O", 0.9748, 0.514, 0.7113], ["O", 0.9465, 0.6372, 0.9476], ["O", 0.5309, 0.2075, 0.9586], ["O", 0.739, 0.624, 0.8846], ["Hf", 0.8081, 0.5921, 0.7314], ["Hf", 0.3622, 0.9859, 0.8673], ["O", 0.1227, 0.6172, 0.4808], ["Ta", 0.5064, 0.6408, 0.716], ["Hf", 0.4016, 0.6445, 0.5613], ["Hf", 0.6868, 0.6216, 0.6097], ["O", 0.1106, 0.0486, 0.7286], ["O", 0.5637, 0.6993, 0.5728], ["Hf", 0.3768, 0.1242, 0.5588], ["O", 0.5747, 0.737, 0.959], ["O", 0.1119, 0.412, 0.605], ["Hf", 0.1169, 0.6285, 0.7176], ["O", 0.3905, 0.8743, 0.9798], ["O", 0.2667, 0.7534, 0.5244], ["O", 0.5601, 0.5942, 0.6597], ["O", 0.1245, 0.1265, 0.4775], ["O", 0.6814, 0.4574, 0.5842], ["O", 0.3825, 0.3858, 0.9814], ["O", 0.8788, 0.8678, 0.9735], ["Ta", 0.1136, 0.6235, 0.9211], ["O", 0.4393, 0.5306, 0.5105], ["O", 0.7944, 0.0424, 0.5822], ["Ta", 0.5487, 0.1114, 0.7879], ["Hf", 0.3694, 0.9029, 0.662], ["O", 0.6352, 0.6284, 0.4776], ["Hf", 0.0931, 0.0996, 0.8951], ["Ta", 0.9341, 0.7455, 0.6411], ["O", 0.0279, 0.7093, 0.8596], ["Hf", 0.2764, 0.404, 0.6405], ["O", 0.958, 0.9816, 0.5111], ["O", 0.9561, 0.7567, 0.7097], ["O", 0.1537, 0.4874, 0.7639], ["O", 0.7887, 0.7824, 0.597], ["O", 0.4141, 0.7838, 0.7102], ["O", 0.0382, 0.1263, 0.6265], ["Hf", 0.7469, 0.2429, 0.7249], ["O", 0.7398, 0.3012, 0.9006], ["O", 0.3425, 0.07, 0.7007], ["O", 0.3593, 0.5081, 0.5991], ["O", 0.0356, 0.4945, 0.8814], ["Hf", 0.9598, 0.9448, 0.7205], ["O", 0.0048, 0.822, 0.5776], ["O", 0.0005, 0.9649, 0.8647], ["O", 0.3929, 0.2314, 0.7721], ["Hf", 0.8676, 0.1223, 0.6408], ["O", 0.2696, 0.6028, 0.8887], ["O", 0.4683, 0.8394, 0.8783], ["O", 0.7533, 0.4442, 0.8389]]}, "definitions": "The barrier for holes is the channel's valence edge less the insulator's, and that for electrons is the insulator's conduction edge less the channel's. By our own rule, the glass's valence edge passes over one filled level for every 20 anions, which in oxides usually puts it 0.2 to 0.7 eV under the highest, and with nitrogen can put it further. Its conduction edge passes over up to as many empty levels that are spread over fewer than ten atoms.", "run_times": ["r²SCAN and HSE06 on the channel's crystal in our DFT code (8 atoms): 120 s on 16 vCPUs (Intel Xeon).", "melt, quench and vibrations of the glass with PET-MAD, 6 runs (104 atoms): 1,465 to 3,469 s each on 4 vCPUs (AMD EPYC, Intel Xeon).", "r²SCAN relaxation of the glass in our DFT code, 6 runs (104 atoms): 164 to 480 s each on 16 vCPUs (AMD EPYC).", "levels of the glass in our DFT code, once with HSE06 and twice with dielectric-dependent PBE0, 6 runs (104 atoms): 425 to 805 s each on 16 vCPUs (AMD EPYC, Intel Xeon).", "melt and quench of the insulator on the channel with PET-MAD, 10 runs (211 atoms): 519 to 1,513 s each on 16 vCPUs (AMD EPYC, Intel Xeon).", "r²SCAN relaxation of the stack in our DFT code, 10 runs (211 atoms): 161 to 414 s each on 16 vCPUs (AMD EPYC, Intel Xeon)."]}